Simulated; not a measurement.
{"formula": "PtAsS", "space_group": "P2_13", "property": "optical response and colour of a metal", "method": {"name": "r²SCAN", "program": "dft", "known_error": "In our tests on 21 metals, its reflectance near 633 nm missed the measured one by 4 percentage points in the median, but by 19 to 28 in copper, TiN and AuAl₂, and in an earlier test by 38 in VN."}, "notes": ["The spectrum is that of independent particles, without local fields or spin–orbit coupling. The free electrons' damping isn't calculated, but taken as 0.1 eV. The transitions between bands are smeared by 0.1 eV, and their lifetimes, which would smooth peaks and dips, are left out.", "A reflectance is a flat surface's at normal incidence, and the colour is that of its mirror reflection in daylight. They and ε are means over polarisations. The film is free-standing and has that mean ε, and the sunlight is AM1.5G. The sphere is far smaller than the wavelength, and a value for a range is a mean over photon energy. The dip is the lowest clear local minimum from 390 to 750 nm, and its place is only rough.", "The lowest plasmon is taken as the first energy at which ε₁ rises through zero with an ε₂ under 2, or under 5 if that zero is sharp. The strongest peak of energy loss can lie far higher. Over 8 eV ε₁ often grazes zero, so the plasmon can be many eV wide, and another zero could have counted. Its energy hasn't been tested against measurement."], "structure": {"cell": {"a": 5.987}, "sites": [["Pt", "4a", 0.0018, 0.0018, 0.0018], ["As", "4a", 0.6145, 0.6145, 0.6145], ["S", "4a", 0.3919, 0.3919, 0.3919]], "relaxed_in": "r²SCAN", "starting_structure": "a calculated one from the Materials Project"}, "values": {"unscreened_plasma_energy_of_free_electrons_eV": 3.15, "lowest_plasmon_eV": 20.74, "interband_onset_eV": null, "reflectance_percent": {"450 nm": 40, "550 nm": 37, "633 nm": 29, "650 nm": 29}, "permittivity_at_633_nm": {"ε1": 6.3, "ε2": 6.6}, "dip_in_reflectance": {"wavelength_nm": 660, "reflectance_percent": 29}, "interband_ε2": {"0.5 eV": 81, "0.75 eV": 33, "1 eV": 16, "1.25 eV": 14, "1.5 eV": 11, "2 eV": 6.5, "3 eV": 13, "5 eV": 11}, "colour_CIELAB": {"L*": 66, "a*": -6, "b*": -6, "C*": 8}, "sunlight_absorbed_by_an_opaque_piece_percent": 54, "daylight_through_a_10_nm_film_percent": 41, "absorption_of_a_small_sphere_in_water_um2_per_um3": {"400 to 700 nm": 11, "700 to 1350 nm": 11}, "mean_interband_ε2_from_800_to_2500_nm": 24}, "ground_state": {"method": "r²SCAN", "program": "dft", "energy_above_hull_meV_per_atom": 72, "magnetic_order": "none"}, "notes_on_the_results": {"notes": ["The mean ε₁ first rises through zero at 1.54 eV, but with an ε₂ of 11 that is too damped to count as a plasmon. The lowest zero that is sharp, or has little loss, is the plasmon at 20.74 eV.", "Up to 8 eV, the mean ε₂ of the transitions between bands has a local peak of 15 at 3.6 eV. It is already over 1 at 0.3 eV, the lowest energy that is looked at, so no onset is given. A clear window, in which it stays under 1 just above the plasmon, is looked for only where the plasmon lies under 5 eV.", "Between 0.5 and 5 eV, a small sphere of it in water absorbs with its most prominent peak at 1.72 eV, where its cross-section for each volume is 15 μm² per μm³ and ε is 1.9 + 8.4i. By 5 eV that cross-section has risen further, to 42. The sphere's plasmon needs ε₁ near −3.5 and a small ε₂."]}, "run_times": {"this_property": ["r²SCAN single point with independent-particle optics (12 atoms, 250 k-points, 164 bands, k·p interpolation between the k-points): 41 s on 4 vCPUs (AMD EPYC)."]}}